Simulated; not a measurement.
{"formula": "C25H28O4", "space_group": "P1", "property": "relaxed structure and formation energy", "method": {"name": "r²SCAN+rVV10", "program": "dft", "known_error": "On molecular and organic crystals with hydrogen in our tests, none with a Hubbard U, it put 14 formation energies 0.1 eV per atom below their measured enthalpies, and made volumes 5% too small, on average. Its competing phases and elements may have used any of our builds. Put on one zero, their energies agreed within 0.13 meV per atom in nine of ten, but about one magnetic run in fifty ended in another state."}, "notes": ["The hull is built from a list of measured and predicted phases of these elements, in the same method. Most of those were relaxed by a learned potential and then loosely by DFT, which in a few left the potential's cell as it was.", "The formation energy leaves out zero-point energy, which matters with so much hydrogen.", "The cohesive energy is relative to free atoms, and not to free molecules.", "An organic compound can lie far above the hull and still keep, since its bonds change only over high barriers.", "The groups are judged by their atoms' distances, and leave out bonds to metals.", "A label such as C1 counts that element's sites, in the structure's order.", "The formation energy is relative to graphite, H₂ molecules and O₂ molecules.", "Our list of phases has no other structure of this formula, so none was compared.", "In a crystal of molecules, the gap in r²SCAN+rVV10 was typically 35 to 45% narrower than by G₀W₀ in our tests."], "structure": {"cell": {"a": 5.554, "b": 10.006, "c": 10.077, "alpha": 61.82, "beta": 81.55, "gamma": 77.89}, "sites": [["C", "1a", 0, 0, 0], ["C", "1a", -0.0038, 0.6138, 0.6686], ["C", "1a", 0.0425, 0.8669, 0.1347], ["C", "1a", 0.0798, 0.5807, 0.8213], ["C", "1a", 0.1938, 0.0501, 0.8939], ["C", "1a", 0.1996, 0.5775, 0.5711], ["C", "1a", 0.2211, 0.7056, 0.801], ["C", "1a", 0.2428, 0.4223, 0.8868], ["C", "1a", 0.2792, 0.7826, 0.1657], ["C", "1a", 0.2514, 0.2644, 0.3369], ["C", "1a", 0.3237, 0.6372, 0.3114], ["C", "1a", 0.2904, -0.0028, 0.3698], ["C", "1a", 0.3503, 0.3696, 0.3733], ["C", "1a", 0.4077, 0.4743, 0.6216], ["C", "1a", 0.4302, 0.967, 0.9241], ["C", "1a", 0.4509, 0.399, 0.7813], ["C", "1a", 0.4723, 0.8339, 0.0593], ["C", "1a", 0.4272, 0.1126, 0.3729], ["C", "1a", 0.5184, 0.3241, 0.4775], ["C", "1a", 0.5148, 0.0513, 0.5319], ["C", "1a", 0.5846, 0.5901, 0.3629], ["C", "1a", 0.5917, 0.4423, 0.5099], ["C", "1a", 0.6336, 0.1639, 0.5495], ["C", "1a", 0.6471, 0.1382, 0.2576], ["C", "1a", 0.8545, 0.5791, 0.9286], ["H", "1a", 0.0777, 0.2401, 0.4049], ["H", "1a", 0.1286, 0.3333, 0.918], ["H", "1a", 0.1026, 0.8179, 0.7561], ["H", "1a", 0.157, 0.1534, 0.7883], ["H", "1a", 0.1306, -0.0225, 0.4503], ["H", "1a", 0.206, 0.3237, 0.2185], ["H", "1a", 0.2816, 0.6825, 0.9093], ["H", "1a", 0.324, 0.4001, 0.9891], ["H", "1a", 0.2276, 0.037, 0.2574], ["H", "1a", 0.3842, 0.7125, 0.724], ["H", "1a", 0.3551, 0.0261, 0.6131], ["H", "1a", 0.4124, 0.8872, 0.3998], ["H", "1a", 0.5842, 0.0049, 0.8438], ["H", "1a", 0.6581, 0.7715, 0.0798], ["H", "1a", 0.6329, 0.6823, 0.3778], ["H", "1a", 0.5881, 0.1763, 0.1447], ["H", "1a", 0.6459, 0.9445, 0.5632], ["H", "1a", 0.7122, 0.5727, 0.2772], ["H", "1a", 0.7744, 0.3996, 0.5555], ["H", "1a", 0.7472, 0.224, 0.2521], ["H", "1a", 0.75, 0.4897, 0.948], ["H", "1a", 0.7329, 0.6899, 0.8829], ["H", "1a", 0.7771, 0.0313, 0.2876], ["H", "1a", 0.8172, 0.0668, 0.9772], ["H", "1a", 0.8552, 0.5435, 0.6873], ["H", "1a", 0.9128, 0.5576, 0.0371], ["H", "1a", 0.8918, 0.8299, 0.2177], ["H", "1a", 0.912, 0.7343, 0.6071], ["O", "1a", 0.1499, 0.6582, 0.4238], ["O", "1a", 0.2494, 0.5179, 0.2907], ["O", "1a", 0.649, 0.3183, 0.8298], ["O", "1a", 0.8192, 0.1217, 0.6217]], "relaxed_in": "r²SCAN+rVV10", "before_relaxation": {"source": "a measured one from the Crystallography Open Database", "space_group": "P1", "cell": {"a": 5.751, "b": 10.21, "c": 10.328, "alpha": 60.93, "beta": 80.49, "gamma": 76.75}, "sites": [["C", "1a", 0, 0, 0], ["C", "1a", 0.003, 0.6269, 0.6607], ["C", "1a", 0.0435, 0.8727, 0.1341], ["C", "1a", 0.0826, 0.5887, 0.8109], ["C", "1a", 0.1811, 0.0493, 0.8945], ["C", "1a", 0.1986, 0.5873, 0.5656], ["C", "1a", 0.2291, 0.7055, 0.7919], ["C", "1a", 0.2321, 0.4292, 0.8741], ["C", "1a", 0.2719, 0.7906, 0.1651], ["C", "1a", 0.2758, 0.2813, 0.3282], ["C", "1a", 0.3189, 0.6475, 0.3102], ["C", "1a", 0.3379, 0.0224, 0.3483], ["C", "1a", 0.3577, 0.3826, 0.3706], ["C", "1a", 0.399, 0.4836, 0.6146], ["C", "1a", 0.4072, 0.9706, 0.9235], ["C", "1a", 0.4387, 0.407, 0.7727], ["C", "1a", 0.4538, 0.8417, 0.0581], ["C", "1a", 0.4576, 0.1355, 0.3587], ["C", "1a", 0.5181, 0.337, 0.4719], ["C", "1a", 0.5358, 0.0697, 0.5165], ["C", "1a", 0.5716, 0.601, 0.36], ["C", "1a", 0.5807, 0.4536, 0.5049], ["C", "1a", 0.6369, 0.1788, 0.5403], ["C", "1a", 0.6722, 0.1717, 0.2466], ["C", "1a", 0.8622, 0.5918, 0.9164], ["H", "1a", 0.1254, 0.2542, 0.3831], ["H", "1a", 0.1286, 0.3567, 0.8977], ["H", "1a", 0.1314, 0.8047, 0.7533], ["H", "1a", 0.1501, 0.1356, 0.8039], ["H", "1a", 0.1947, 0.0074, 0.4127], ["H", "1a", 0.2471, 0.3362, 0.2233], ["H", "1a", 0.2823, 0.6789, 0.8863], ["H", "1a", 0.2936, 0.4064, 0.9661], ["H", "1a", 0.2981, 0.0615, 0.2479], ["H", "1a", 0.3654, 0.706, 0.7241], ["H", "1a", 0.399, 0.0398, 0.5864], ["H", "1a", 0.4456, 0.9271, 0.3779], ["H", "1a", 0.5321, 0.0035, 0.8524], ["H", "1a", 0.6097, 0.7892, 0.0764], ["H", "1a", 0.6132, 0.6796, 0.3746], ["H", "1a", 0.6211, 0.2106, 0.1486], ["H", "1a", 0.6555, 0.979, 0.5375], ["H", "1a", 0.6844, 0.586, 0.2855], ["H", "1a", 0.7412, 0.4199, 0.5421], ["H", "1a", 0.7417, 0.2465, 0.2506], ["H", "1a", 0.7677, 0.5204, 0.9272], ["H", "1a", 0.7682, 0.6922, 0.8763], ["H", "1a", 0.7889, 0.0807, 0.2699], ["H", "1a", 0.8446, 0.0534, 0.981], ["H", "1a", 0.8741, 0.5727, 0.677], ["H", "1a", 0.9129, 0.5648, 0.0116], ["H", "1a", 0.9175, 0.8414, 0.2048], ["H", "1a", 0.9407, 0.735, 0.6086], ["O", "1a", 0.1515, 0.6698, 0.4195], ["O", "1a", 0.2504, 0.5296, 0.2925], ["O", "1a", 0.6296, 0.3285, 0.8197], ["O", "1a", 0.8111, 0.1359, 0.6138]]}}, "values": {"formation_energy_eV_per_atom": -0.188, "energy_above_hull_meV_per_atom": 150, "cohesive_energy_eV_per_atom": 4.92, "band_gap_eV": 3.39, "gap_is_direct": false, "least_direct_gap_eV": 3.47, "density_g_per_cm3": 1.35, "volume_Å3_per_atom": 8.45, "magnetic_order": "none", "covalent_groups_of_non_metals_per_formula_unit": {"C25H28O4": 1}, "dimensions_of_bonding": 0, "is_polar": true, "nearest_neighbours_Å": {"C–H": 1.08, "C–O": 1.23, "C–C": 1.36}, "neighbours": {"C1, C3, C5, C15 and C17": "1 H at 1.08 to 1.09 Å and 2 C at 1.39 Å (C–C–C 120 to 121°)", "C2, C8, C10, C20 and C21": "2 H at 1.09 to 1.10 Å (107 to 109° apart) and 2 C at 1.49 to 1.54 Å (C–C–C 108 to 115°)", "C4 and C18": "4 C at 1.52 to 1.54 Å", "C6, C13, C16 and C23": "1 O at 1.23 to 1.35 Å and 2 C at 1.36 to 1.51 Å", "C7, C12, C24 and C25": "3 H at 1.09 Å and 1 C at 1.52 to 1.53 Å", "C9, C14 and C19": "3 C at 1.36 to 1.51 Å", "C11": "2 O at 1.44 and 1.45 Å and 2 C at 1.51 and 1.52 Å", "C22": "1 H at 1.09 Å and 3 C (2 at 1.51 and 1 at 1.52 Å)", "H1, H2, H3, H4, H5, H6, H7, H8, H9, H10, H11, H12, H13, H14, H15, H16, H17, H18, H19, H20, H21, H22, H23, H24, H25, H26, H27 and H28": "1 C at 1.08 to 1.10 Å", "O1 and O2": "2 C at 1.35 to 1.45 Å (119 to 120° apart)", "O3 and O4": "1 C at 1.23 Å"}, "lowest_mixture_of_other_formulas": [{"formula": "CH4", "space_group": "I-43m", "share_of_atoms": 0.439, "formation_energy_eV_per_atom": -0.258, "structure_is_from": "the Materials Project"}, {"formula": "C", "share_of_atoms": 0.351}, {"formula": "H2O", "space_group": "R-3", "share_of_atoms": 0.21, "formation_energy_eV_per_atom": -1.067, "structure_is_from": "the Materials Project"}], "energy_above_that_mixture_meV_per_atom": 150}, "measured": ["Measured at an unlisted temperature: a = 5.751 Å, b = 10.210 Å, c = 10.328 Å, α = 60.93°, β = 80.49° and γ = 76.75° (Bingi et al., RSC Adv., 2015; COD 7223502). The relaxed volume is 6.4% smaller. In the measured cell, the relaxed fractional coordinates put the farthest atom 0.42 Å from its measured place."], "notes_on_the_results": {"notes": ["DFT reaches this structure both by itself and after a learned potential has taken the relaxation's first steps. No distortion of lower symmetry was looked for, except any that an order of spins or orbitals brings, so the crystal may be unstable against one.", "Its volume ends 6% smaller than in the measured structure from which it began. The calculation leaves out thermal and zero-point expansion.", "The strongest bonds, judged by their lengths, form separate C₂₅H₂₈O₄ groups, and the shortest contact between those is H–H at 2.11 Å. Between atoms other than H it is C–O at 3.18 Å.", "No moments survive from a start with parallel spins.", "The band gap is indirect, from Γ to the zone-boundary point k = (0.5, 0.5, 0). The least direct gap lies at the zone-boundary point k = (0.5, 0.5, 0). Here k is in the reciprocal axes of the conventional cell."]}, "run_times": {"relaxation_and_ground_state": ["The learned potential PET-MAD, first guess at the structure, which DFT may not use (57 atoms): 69 s on 4 vCPUs (AMD EPYC).", "r²SCAN+rVV10 single point, 2 runs (57 atoms, 24 k-points, spin-polarised): 13 to 23 s each on 16 vCPUs.", "r²SCAN+rVV10 relaxation, 3 runs (57 atoms): from 22 s (12 k-points, 11 steps) to 81 s (24 k-points, 13 steps) on 16 vCPUs (Intel Xeon), summing to 2.6 min.", "r²SCAN+rVV10 single point with band energies, 2 runs (57 atoms, 24 k-points): 34 s (bands at 81 k-points) and 39 s (bands at 45 k-points) on 16 vCPUs (Intel Xeon).", "Together these used 76 vCPU-minutes."]}}